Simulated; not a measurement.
{"formula": "ZnNiPdO4", "space_group": "Imma", "property": "electric field gradients and quadrupole couplings", "method": {"name": "r²SCAN+U (U = 2.4 eV on Ni)", "program": "our DFT code", "known_error": "In our tests on 74 crystals, none a known magnet or with a U, 83 quadrupole couplings lay typically 10% from the measured ones, but small ones can be far off, and in four salts with nearly degenerate d orbitals Fe's Mössbauer splittings were mostly 1.6 to 3 times too large."}, "notes": ["The gradients are for atoms at rest. Vzz is the tensor's principal value of largest size. A coupling is the size of eQVzz/h, for the isotope's tabulated quadrupole moment Q (Stone, IAEA, INDC(NDS)-0833, 2021). A site's number counts its element's sites in the structure's order.", "The gradient at Ni is less sure than the known error says. In our repeats of gradients over 0.3 × 10²¹ V/m² that passed our other checks, our DFT code's and VASP's sizes differed by over a quarter at 17 of 48 sites of Ni and 12 of 44 of Ir, against 4% of all others.", "The gradients are those of the magnetic state, whose order, uneven filling of the orbitals or slight distortion can give a site a gradient or an asymmetry that the structure's symmetry forbids. Where it makes a site's atoms differ, the largest is given. An NQR line leaves out the hyperfine field of that order, which would split it.", "The remaining notes are on the crystal's structure and ground state.", "In our tests on oxides of divalent Mn or Ni, the gap in r²SCAN with a U was mostly too narrow, by up to 1.8 eV.", "r²SCAN+U can choose the wrong magnetic order, or give one to a crystal that really has none."], "caution": "The crystal's structure or ground state is in some doubt; see the notes after the results.", "values": {"sites": {"Zn": {"Vzz_1e21_V_per_m2": -3.8, "asymmetry": 0.61, "Vzz_axis": "along b", "isotope": "67Zn", "quadrupole_coupling_size_MHz": 11.2, "highest_NQR_line_MHz": 3.16}, "Ni": {"Vzz_1e21_V_per_m2": 5.75, "asymmetry": 0.11, "isotope": "61Ni", "quadrupole_coupling_size_MHz": 22.5, "highest_NQR_line_MHz": 11.3}, "Pd": {"Vzz_1e21_V_per_m2": null}, "O1": {"Vzz_1e21_V_per_m2": 9.7, "asymmetry": 0.55, "isotope": "17O", "quadrupole_coupling_size_MHz": 6.0, "highest_NQR_line_MHz": 1.71}, "O2": {"Vzz_1e21_V_per_m2": -9.85, "asymmetry": 0.19, "isotope": "17O", "quadrupole_coupling_size_MHz": 6.09, "highest_NQR_line_MHz": 1.82}}}, "structure": {"cell": {"a": 5.866, "b": 6.037, "c": 8.52}, "sites": [["Zn", "4e", 0, 0.25, 0.6442], ["Ni", "4c", 0.25, 0.25, 0.25], ["Pd", "4a", 0, 0, 0], ["O", "8h", 0, 0.0194, 0.2348], ["O", "8i", 0.2287, 0.25, 0.0036]], "relaxed_in": "r²SCAN+U (U = 2.4 eV on Ni)", "starting_structure": "a calculated one from the Alexandria database"}, "ground_state": {"method": "r²SCAN+U", "program": "our DFT code", "energy_above_hull_meV_per_atom": 0, "magnetic_order": "antiferromagnetic"}, "notes_on_the_results": {"notes": ["In 10²¹ V/m², Vzz comes out as −8.37 (asymmetry 0.14) at Pd. That isn't given as a value, since it's what is left of large parts that cancel, on which our codes have disagreed.", "The remaining notes are on the crystal's structure and ground state.", "The electrons with a U may settle in several states, and this is the lowest that a search found in this cell."]}, "run_times": {"this_property": ["Our DFT code, r²SCAN+U single point with electric field gradients (28 atoms, 288 k-points, spin-polarised): 65 s on 16 vCPUs (AMD EPYC)."]}}